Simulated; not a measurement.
{"formula": "AgPd2S3", "space_group": "P-3m1", "property": "orbital make-up of the electronic states", "method": {"name": "r²SCAN, with Löwdin's projections of the states", "program": "our DFT code", "known_error": "In our tests on 61 crystals, our DFT code and VASP agreed within 0.05 eV on a centre and 1 point on a share nine times in ten, but another choice of orbitals often changes a share by 10 to 60% of itself, and typically moves a centre by 0.1 eV, or by 0.3 for an early metal's d and 0.7 for a metal's p."}, "notes": ["Our DFT code projects the states on free atoms' orbitals, made orthogonal by Löwdin's method, and our own script averages over energy, so counts and shares are approximate.", "A shell's centre is the mean energy of the middle 80% of its filled states, over all its element's atoms, and its marks are the means around their 10% and 90% points. Its count includes its share of the bonds, so a formally empty shell has one too.", "Energies are from the valence-band top, and states are counted down to −12 eV, or −17 for S 3p. A shell may have gaps between its marks, so its centre is a mean and needn't be a level. Weight in a distant band can pull a mark far out, and the centre too.", "The shares of the highest filled and the lowest empty state are means over any states that are degenerate with them. Those within 0.3 eV can differ, since a flatter band nearby can outweigh that state.", "The rest of the states lies in shells that aren't named, such as most elements' outer s, or in no orbital, as between the atoms. Most metals' empty p shells aren't projected on, so their neighbours' counts and shares take in part of that weight.", "The remaining notes are on the crystal's structure and ground state.", "r²SCAN puts Cu's and Ag's filled d levels too high, so such a compound's gap is typically 0.6 to 1.1 eV too narrow, and can close."], "values": {"filled_shells": {"Ag 4d": {"electrons_per_atom": 9.9, "centre_eV": -3.26, "lower_mark_eV": -4.5, "upper_mark_eV": -2.0}, "Pd 4d": {"electrons_per_atom": 8.8, "centre_eV": -3.03, "lower_mark_eV": -5.3, "upper_mark_eV": -1.0}, "S 3p": {"electrons_per_atom": 4.5, "centre_eV": -3.07, "lower_mark_eV": -5.6, "upper_mark_eV": -0.6}}, "shares_within_0.3_eV_of_the_valence_band_top_percent": {"S 3p": 50, "Pd 4d": 33, "Ag 4d": 10, "the rest": 7}, "shares_within_0.3_eV_of_the_conduction_band_bottom_percent": {"S 3p": 46, "Pd 4d": 34, "Ag 4d": 2, "the rest": 18}, "shares_of_the_highest_filled_state_percent": {"S 3p": 57, "Pd 4d": 23, "Ag 4d": 17, "the rest": 3}, "shares_of_the_lowest_empty_state_percent": {"Pd 4d": 40, "S 3p": 36, "Ag 4d": 1, "the rest": 23}}, "structure": {"cell": {"a": 7.032, "c": 5.161}, "sites": [["Ag", "2d", "1/3", "2/3", 0.3837], ["Pd", "1a", 0, 0, 0], ["Pd", "3e", 0.5, 0, 0], ["S", "6i", 0.173, 0.827, 0.7654]], "relaxed_in": "r²SCAN", "starting_structure": "a calculated one from the Alexandria database"}, "ground_state": {"method": "r²SCAN", "program": "our DFT code", "energy_above_hull_meV_per_atom": 29, "magnetic_order": "none"}, "run_times": {"this_property": ["Our DFT code, r²SCAN single point with density of states (12 atoms, 150 k-points, 891-point k-mesh for the density of states): 14 s on 16 vCPUs (AMD EPYC)."]}}